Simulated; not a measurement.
{"formula": "NaCuZrTeSe2", "space_group": "Cmcm", "property": "electric field gradients and quadrupole couplings", "method": {"name": "r²SCAN", "program": "dft", "known_error": "In our tests on 74 crystals, 83 quadrupole couplings of various elements lay typically 10% from the measured ones, and within 25% four times in five, though small ones can be far off."}, "notes": ["The gradients are for atoms at rest. Vzz is the tensor's principal value of largest size. A coupling is the size of eQVzz/h, for the isotope's tabulated quadrupole moment Q (Stone, IAEA, INDC(NDS)-0833, 2021).", "Spin–orbit coupling is left out, which can move the gradients at and beside Te. In our tests it moved some heavy elements' by next to nothing, and Bi's in Bi₂Se₃ by over half.", "The remaining notes are on the crystal's structure and ground state.", "r²SCAN puts Cu's and Ag's filled d levels too high, so such a compound's gap is typically 0.6 to 1.1 eV too narrow, and can close."], "caution": "Some of these results are doubtful; see the notes after them.", "values": {"sites": {"Na": {"Vzz_1e21_V_per_m2": -0.22, "asymmetry": 0.94, "isotope": "23Na", "quadrupole_coupling_size_MHz": 0.564, "highest_NQR_line_MHz": 0.321}, "Cu": {"Vzz_1e21_V_per_m2": 0.77, "asymmetry": 0.97, "Vzz_axis": "along a", "isotope": "63Cu", "quadrupole_coupling_size_MHz": 4.07, "highest_NQR_line_MHz": 2.33}, "Zr": {"Vzz_1e21_V_per_m2": 4.17, "asymmetry": 0.08, "isotope": "91Zr", "quadrupole_coupling_size_MHz": 17.7, "highest_NQR_line_MHz": 5.32}, "Te": {"Vzz_1e21_V_per_m2": 2.65, "asymmetry": 0.11}, "Se": {"Vzz_1e21_V_per_m2": 7.74, "asymmetry": 0.48}}}, "structure": {"cell": {"a": 3.901, "b": 14.154, "c": 10.562}, "sites": [["Na", "4c", 0, 0.2184, 0.25], ["Cu", "4c", 0, 0.5238, 0.25], ["Zr", "4a", 0, 0, 0], ["Te", "4c", 0, 0.9039, 0.25], ["Se", "8f", 0, 0.3763, 0.5662]], "relaxed_in": "r²SCAN", "starting_structure": "a calculated one from the Open Quantum Materials Database"}, "ground_state": {"method": "r²SCAN", "program": "dft", "energy_above_hull_meV_per_atom": 18, "magnetic_order": "none"}, "notes_on_the_results": {"notes": ["By Löwdin's projections, Cu's d orbitals hold 9.76 electrons, and dxy + dx²−y² − (dxz + dyz)/2 − dz² is −0.04, with z along the axis of Vzz. These counts move charge from anions to cations, so they compare only between sites with like neighbours, and to about 0.03 electron. A positive imbalance makes Vzz more positive, but uneven p orbitals, which aren't counted, often outweigh it.", "At Na, Zr, Te and Se, a coarser mesh of k-points may change the gradient by up to a quarter, or by 0.04 × 10²¹ V/m² where it is small.", "Where the asymmetry is near 1, Vzz's sign and axis say little.", "The remaining notes are on the crystal's structure and ground state.", "Spin–orbit coupling takes the ground state's density of states at the Fermi level from 0.05 to 0.07 per eV per atom."]}, "run_times": {"this_property": ["r²SCAN single point with electric field gradients, 2 runs (12 atoms): 18 s (320 k-points) and 33 s (648 k-points) on 16 vCPUs (Intel Xeon).", "r²SCAN single point (12 atoms, 320 k-points): 19 s on 16 vCPUs (Intel Xeon).", "Together these used 19 vCPU-minutes."]}}